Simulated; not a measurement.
{"formula": "Mn2Pd3CuIn2", "space_group": "R3m", "property": "relaxed structure and formation energy", "method": {"name": "r²SCAN", "program": "dft", "known_error": "On magnetic metals in our tests, it missed measured formation enthalpies by 0.08 eV per atom and volumes by 2% on average. Its competing phases and elements may have used any of our builds. Put on one zero, their energies agreed within 0.13 meV per atom in nine of ten, but about one magnetic run in fifty ended in another state."}, "notes": ["A learned potential took the relaxation's first steps, and DFT finished it. No distortion of lower symmetry was looked for, except any that an order of spins or orbitals brings, so the crystal may be unstable against one.", "The hull is built from a list of measured and predicted phases of these elements, in the same method. Most of those were relaxed by a learned potential and then loosely by DFT, which in a few left the potential's cell as it was.", "In our tests the cohesive energies of 22 transition metals missed by 0.4 eV per atom on average, and a compound carries its elements' errors in proportion.", "The states at the Fermi level are averaged over about 0.1 eV.", "A label such as Mn1 counts that element's sites, in the structure's order.", "Our list of phases has no other structure of this formula, so none was compared.", "The relaxed crystal is itself among the listed phases, one from the Materials Project.", "r²SCAN can give a metal moments that are too large, or that the real one lacks, and can choose the wrong order."], "structure": {"cell": {"a": 4.481, "c": 21.961}, "sites": [["Mn", "3a", 0, 0, 0], ["Mn", "3a", 0, 0, 0.4974], ["Pd", "3a", 0, 0, 0.1245], ["Pd", "3a", 0, 0, 0.6228], ["Pd", "3a", 0, 0, 0.8735], ["Cu", "3a", 0, 0, 0.3747], ["In", "3a", 0, 0, 0.2506], ["In", "3a", 0, 0, 0.7471]], "relaxed_in": "r²SCAN", "before_relaxation": {"source": "a calculated one from the Materials Project", "space_group": "R3m", "cell": {"a": 4.495, "c": 22.177}, "sites": [["Mn", "3a", 0, 0, 0], ["Mn", "3a", 0, 0, 0.4986], ["Pd", "3a", 0, 0, 0.1242], ["Pd", "3a", 0, 0, 0.6244], ["Pd", "3a", 0, 0, 0.8742], ["Cu", "3a", 0, 0, 0.3744], ["In", "3a", 0, 0, 0.2501], ["In", "3a", 0, 0, 0.7483]]}}, "values": {"formation_energy_eV_per_atom": -0.433, "energy_above_hull_meV_per_atom": 33, "cohesive_energy_eV_per_atom": 3.86, "band_gap_eV": 0.0, "states_at_fermi_level_per_eV_per_atom": 0.33, "unenhanced_sommerfeld_coefficient_mJ_per_K2_per_mol_of_atoms": 0.78, "density_g_per_cm3": 9.42, "volume_Å3_per_atom": 15.91, "magnetic_order": "ferromagnetic", "kind_of_order_is_decided_in_this_method": true, "net_moment_μB_per_formula_unit": 8.82, "dimensions_of_bonding": 3, "is_polar": true, "nearest_neighbours_Å": {"Mn–Cu": 2.69, "Pd–In": 2.72, "Cu–In": 2.73, "Mn–Pd": 2.73}, "neighbours": {"Mn1": "5 Pd (1 at 2.73, 3 at 2.76 and 1 at 2.78 Å), 3 Cu at 2.74 Å and 6 In (3 at 3.13 and 3 at 3.16 Å)", "Mn2": "1 Cu at 2.69 Å, 7 Pd (3 at 2.73 and 4 at 2.75 Å) and 6 In (3 at 3.17 and 3 at 3.21 Å)", "Pd1": "4 Mn at 2.73 Å, 4 In (3 at 2.76 and 1 at 2.77 Å), 3 Pd at 3.16 Å and 3 Cu at 3.17 Å", "Pd2": "4 In (3 at 2.72 and 1 at 2.73 Å), 4 Mn (1 at 2.75 and 3 at 2.76 Å), 3 Pd at 3.16 Å and 3 Cu at 3.19 Å", "Pd3": "4 Mn (3 at 2.75 and 1 at 2.78 Å), 4 In (3 at 2.76 and 1 at 2.78 Å) and 6 Pd at 3.16 Å", "Cu": "4 Mn (1 at 2.69 and 3 at 2.74 Å), 4 In at 2.73 Å and 6 Pd (3 at 3.17 and 3 at 3.19 Å)", "In1": "7 Pd (3 at 2.72, 3 at 2.76 and 1 at 2.77 Å), 1 Cu at 2.73 Å and 6 Mn (3 at 3.16 and 3 at 3.21 Å)", "In2": "3 Cu at 2.73 Å, 5 Pd (1 at 2.73, 3 at 2.76 and 1 at 2.78 Å) and 6 Mn (3 at 3.13 and 3 at 3.17 Å)"}, "lowest_mixture_of_other_formulas": [{"formula": "Pd2In3", "space_group": "P-3m1", "share_of_atoms": 0.417, "formation_energy_eV_per_atom": -0.556, "structure_is_from": "the Materials Project"}, {"formula": "MnPd", "space_group": "P4/mmm", "share_of_atoms": 0.417, "formation_energy_eV_per_atom": -0.544, "structure_is_from": "the Materials Project"}, {"formula": "MnCu4", "space_group": "I4/m", "share_of_atoms": 0.149, "formation_energy_eV_per_atom": -0.036, "structure_is_by_analogy": true}, {"formula": "Mn2Cu", "space_group": "I4/mmm", "share_of_atoms": 0.018, "formation_energy_eV_per_atom": -0.118, "structure_is_from": "our own calculations"}], "energy_above_that_mixture_meV_per_atom": 33}, "notes_on_the_results": {"notes": ["The formation energy is relative to antiferromagnetic δ-Mn (lower in r²SCAN than its usual form), fcc Pd (ferromagnetic in r²SCAN, unlike the real metal; the moments lower that metal by about 10 meV per Pd atom), fcc Cu and tetragonal In."]}, "run_times": {"relaxation_and_ground_state": ["The learned potential PET-OMat, first guess at the structure, which DFT may not use (8 atoms): 9 s on 4 vCPUs (AMD EPYC).", "r²SCAN single point, 8 runs (spin-polarised): from 6 s (8 atoms, 108 k-points) to 3.8 min (16 atoms, 128 k-points, light settings) on 4 vCPUs, summing to 9.8 min.", "r²SCAN single point, 5 runs (spin-polarised): from 13 s (8 atoms, 864 k-points) to 62 s (16 atoms, 128 k-points, light settings) on 16 vCPUs, summing to 3.1 min.", "r²SCAN relaxation (8 atoms, 338 k-points, spin-polarised, 4 steps): 30 s on 4 vCPUs (Intel Xeon 6975P-C).", "r²SCAN relaxation (8 atoms, 338 k-points, spin-polarised, 4 steps): 34 s on 16 vCPUs (AMD EPYC).", "r²SCAN single point with band energies (8 atoms, 864 k-points, bands at 180 k-points, spin-polarised): 96 s on 4 vCPUs (Intel Xeon 6975P-C).", "Together these used 1.8 vCPU-hours."]}}